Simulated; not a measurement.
{"formula": "FeCo6Pt", "space_group": "C2/m", "property": "electric field gradients and quadrupole couplings", "method": {"name": "r²SCAN", "program": "dft", "known_error": "These runs use the DFT code's usual PAW data, as the ground state did."}, "notes": ["The gradients are for atoms at rest. Vzz is the tensor's principal value of largest size. A coupling is the size of eQVzz/h, for the isotope's tabulated quadrupole moment Q (Stone, IAEA, INDC(NDS)-0833, 2021). A site's number counts its element's sites in the structure's order.", "Spin–orbit coupling is left out, which can move the gradients at and beside Pt. In our tests it moved some heavy elements' by next to nothing, and Bi's in Bi₂Se₃ by over half.", "We haven't compared a gradient at Pt with measurement, so the known error doesn't cover it.", "The gradients are those of the magnetic state, whose order, uneven filling of the orbitals or slight distortion can give a site a gradient or an asymmetry that the structure's symmetry forbids. Where it makes a site's atoms differ, the largest is given. An NQR line leaves out the hyperfine field of that order, which would split it.", "The remaining notes are on the crystal's structure and ground state.", "r²SCAN puts the magnetic metals Cr, Fe and Co too low in energy beside many of their compounds, so one that has been made can seem unstable, most of all where that element is among its competing phases.", "r²SCAN can give a metal moments that are too large, or that the real one lacks, and can choose the wrong order."], "caution": "Some of these results are doubtful; see the notes after them.", "structure": {"cell": {"a": 8.055, "b": 3.575, "c": 7.235, "beta": 116.72}, "sites": [["Fe", "2a", 0, 0, 0], ["Co", "4i", 0.2437, 0, 0.3644], ["Co", "4i", 0.2531, 0, 0.8781], ["Co", "4i", 0.4958, 0, 0.2413], ["Pt", "2c", 0, 0, 0.5]], "relaxed_in": "r²SCAN", "starting_structure": "a calculated one from the Alexandria database"}, "values": {"sites": {"Fe": {"Vzz_1e21_V_per_m2": 1.09, "asymmetry": 0.69}, "Co1": {"Vzz_1e21_V_per_m2": -0.76, "asymmetry": 0.26, "isotope": "59Co", "quadrupole_coupling_size_MHz": 7.69, "highest_NQR_line_MHz": 1.64}, "Co2": {"Vzz_1e21_V_per_m2": -0.9, "asymmetry": 0.85, "isotope": "59Co", "quadrupole_coupling_size_MHz": 9.15, "highest_NQR_line_MHz": 1.81}, "Co3": {"Vzz_1e21_V_per_m2": 1.12, "asymmetry": 0.0, "isotope": "59Co", "quadrupole_coupling_size_MHz": 11.4, "highest_NQR_line_MHz": 2.45}, "Pt": {"Vzz_1e21_V_per_m2": 5.16, "asymmetry": 0.54, "Vzz_axis": "along b"}}}, "ground_state": {"method": "r²SCAN", "program": "dft", "energy_above_hull_meV_per_atom": 91, "magnetic_order": "ferromagnetic"}, "notes_on_the_results": {"notes": ["By Löwdin's projections in the DFT code, Pt's d orbitals hold 9.06 electrons, and dxy + dx²−y² − (dxz + dyz)/2 − dz² is +0.01, with z along the axis of Vzz. These counts move charge from anions to cations, so they compare only between sites with like neighbours, and to about 0.03 electron. A positive imbalance makes Vzz more positive, but uneven p orbitals, which aren't counted, often outweigh it.", "The gradient at Pt is what is left of large parts that cancel.", "At Fe, Co1, Co2 and Co3, a coarser mesh of k-points may change the gradient by up to a quarter, or by 0.04 × 10²¹ V/m² where it is small.", "Where the asymmetry is near 1, Vzz's sign and axis say little."]}, "run_times": {"this_property": ["r²SCAN single point with electric field gradients (8 atoms, 4,320 k-points, spin-polarised): 5.4 min on 16 vCPUs (Intel Xeon).", "r²SCAN single point with electric field gradients on a coarser k-mesh as a check (8 atoms, 2,100 k-points, spin-polarised): 4.3 min on 16 vCPUs (Intel Xeon).", "r²SCAN single point (8 atoms, 960 k-points, spin-polarised): 63 s on 16 vCPUs (AMD EPYC).", "Together these used 2.9 vCPU-hours."]}}